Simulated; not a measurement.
{"formula": "Y2CrAgC", "space_group": "P4/mmm", "property": "Bader charges", "method": {"name": "r²SCAN, with Bader's analysis of the density", "program": "our DFT code", "known_error": "In our tests on over 100 crystals, our DFT code's and VASP's mean charges of an element differed by 0.01 e in the median, and by about 0.3 e at most, in perchlorates, where our DFT code's match a calculation with all the electrons."}, "notes": ["A Bader charge is not an oxidation state: in a salt it's usually smaller, and in an alloy it also counts how the atoms share the space.", "Our own script averages the atoms' charges, and gives any maximum of the density on a bond between two like atoms of a non-metal or metalloid to those atoms.", "Electrons between the atoms, as in an electride, count as an atom's unless the density has a maximum there.", "The remaining notes are on the crystal's structure and ground state.", "r²SCAN puts the magnetic metals Cr, Fe and Co too low in energy beside many of their compounds, so one that has been made can seem unstable, most of all where that element is among its competing phases.", "r²SCAN can give a metal moments that are too large, or that the real one lacks, and can choose the wrong order."], "values": {"mean_charges_e": {"Y": 1.69, "Cr": 0.34, "Ag": -1.63, "C": -2.09}, "mean_basin_volumes_Å3": {"Y": 16.1, "Cr": 17.7, "Ag": 32.1, "C": 16.2}}, "structure": {"cell": {"a": 5.022, "c": 3.891}, "sites": [["Y", "2e", 0, 0.5, 0.5], ["Cr", "1a", 0, 0, 0], ["Ag", "1c", 0.5, 0.5, 0], ["C", "1b", 0, 0, 0.5]], "relaxed_in": "r²SCAN", "starting_structure": "a calculated one from the Alexandria database"}, "ground_state": {"method": "r²SCAN", "program": "our DFT code", "energy_above_hull_meV_per_atom": 14, "magnetic_order": "ferromagnetic"}, "run_times": {"this_property": ["Our DFT code, r²SCAN single point with Bader charges (5 atoms, 882 k-points, spin-polarised): 41 s on 4 vCPUs (AMD EPYC)."]}}